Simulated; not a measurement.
{"formula": "AgHg2AlS4", "space_group": "I-42m", "property": "point defect", "of": {"defect": "Hg on Ag's site"}, "method": {"name": "HSE06 supercell at one k-point, with the atoms held where r²SCAN left them after a search in PBEsol, and corrected for its size", "program": "VASP 6.6.1, with our DFT code for the band gap and the permittivities, and pydefect 0.10.1 for the correction", "known_error": "This sort of defect wasn't checked systematically, but donors' levels deeper than 0.1 eV were 0.3 eV from measured ones on average, and anion vacancies' 0.5 eV."}, "notes": ["Charges from +1 to −1 were calculated, in a supercell of 48 atoms whose images lie 10.8 Å apart. There, at one mean-value k-point, away from Γ, VASP relaxed ten defect structures with PBEsol, and then, with r²SCAN, the best at each charge that the defect held. A relaxation stops, often at its first step in the second functional, once it is predicted to gain under 4 meV more in the first or 8 meV in the second, and that gain is counted. One that runs out of steps may have up to 50 meV left. The size correction (after Kumagai and Oba) uses a static permittivity of 12.3 to 17.8 by axis.", "Only the nearest neighbours are listed, so longer bonds may be left out.", "A shallow level's depth isn't the hybrid's own, since the model takes its mass and permittivity from the study in r²SCAN.", "The remaining notes are on the crystal's structure and ground state.", "r²SCAN puts Cu's and Ag's filled d levels too high, so such a compound's gap is typically 0.6 to 1.1 eV too narrow, and can close."], "values": {"host_band_gap_eV": 1.57, "stable_charges": [1, 0], "transition_levels": [{"charges": "+1/0", "above_valence_band_eV": 1.57, "below_conduction_band_eV": 0.0, "kind": "shallow donor"}]}, "structure": {"cell": {"a": 5.837, "c": 11.056}, "sites": [["Ag", "2a", 0, 0, 0], ["Hg", "4d", 0, 0.5, 0.25], ["Al", "2b", 0, 0, 0.5], ["S", "8i", 0.2283, 0.2283, 0.3865]], "relaxed_in": "r²SCAN", "starting_structure": "a calculated one, made by putting other elements into a structure from the Materials Project or the Crystallography Open Database and relaxing it with the learned potential PET-OMat"}, "ground_state": {"method": "r²SCAN", "program": "our DFT code", "energy_above_hull_meV_per_atom": 22, "magnetic_order": "none"}, "notes_on_the_results": {"notes": ["VASP then ran HSE06 on two of the defect's structures and on the perfect cell, with the atoms held. Those are the states that were stable in r²SCAN or might become so, and the hybrid hasn't tested any other charge. The valence-band top is the perfect cell's highest level, moved by r²SCAN's step from its k-point to the true top, and the gap of 1.6 eV is HSE06's by our DFT code. These values leave out spin–orbit coupling, which narrows the ground state's gap by 0.03 eV.", "As the Fermi level rises through the gap, the defect's charge goes from +1 to 0. (+1/0) is shallow: no deeper state of its electron was found, and a hydrogen-like model with a calculated band mass of 0.16 free-electron masses binds it by under 0.01 eV. No negative state was found to be stable in the gap.", "Counting from the valence-band top, the study from r²SCAN's energies, in the same gap, has (+1/0) shallow, under 0.01 eV from the conduction-band bottom by a hydrogen-like model.", "At a charge of +1, it has 4 S at 2.58 Å, where Ag had 4 S at 2.57 Å.", "At a charge of −1 the extra electrons spread widely from each of the search's usual starting structures that settled in PBEsol, whose conduction band lies too low. So three distorted starting structures were relaxed again at a k-point where that band lies 0.63 eV higher. The lowest structure that kept those electrons localised was relaxed in r²SCAN at the usual k-point, and kept them there too."]}, "run_times": {"this_property": ["Our DFT code, HSE06 single point with band energies (8 atoms, 75 k-points, bands at 2 k-points): 39 s on 16 vCPUs (AMD EPYC).", "Our DFT code, r²SCAN single point with band energies (8 atoms, 5×5×5 k-mesh, bands at 4 k-points): 10 s on 4 vCPUs (AMD EPYC).", "Our DFT code, r²SCAN DFPT Γ-point phonons, permittivity and Born charges with their ground state (8 atoms, 147 k-points, 8×8×8 k-mesh for the density and further k-points of its own for the field's response): 38 s on 16 vCPUs (AMD EPYC).", "Our DFT code, r²SCAN DFPT Γ-point phonons with their ground state (8 atoms, 432 k-points): 45 s on 16 vCPUs (AMD EPYC).", "pydefect, finite-size charge corrections, 11 runs: 2 to 3 s each on 4 vCPUs, summing to 25 s.", "Its runs, timed or not, include those on the perfect crystal, and the semilocal search for the defect's structures."]}}